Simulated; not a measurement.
{"formula": "NbVAu", "space_group": "Fmm2", "property": "plasma frequency and Fermi velocity", "method": {"name": "r²SCAN", "program": "The DFT code and BoltzTraP2 26.3.1", "known_error": "In our tests on 28 metals, its plasma frequencies missed the measured ones by 13% in the median and were mostly too high, most of all in the magnets Fe and FeSn, at 1.7 and 2.6 times the measured."}, "notes": ["BoltzTraP2 interpolated the bands from 910 irreducible k-points. The sums over the Fermi surface are at 300 K, without spin–orbit coupling. The plasma frequency is Drude's, unscreened. All electrons are taken to have one mean free path λ, which isn't calculated. Correlations that make electrons heavier are left out.", "These are the figures of the magnetic order that is given, and can change much with that order."], "caution": "The crystal's structure or ground state is in some doubt; see the notes after the results.", "structure": {"cell": {"a": 3.535, "b": 4.196, "c": 13.213}, "sites": [["Nb", "4a", 0, 0, 0], ["V", "4a", 0, 0, 0.3377], ["Au", "4a", 0, 0, 0.6763]], "relaxed_in": "r²SCAN", "starting_structure": "a calculated one from the Alexandria database"}, "values": {"plasma_frequency_eV": 4.16, "rms_fermi_velocity_1e5_m_per_s": 4.1, "resistivity_times_mean_free_path_1e-16_ohm_m2": 13.1, "lowest_plasma_frequency_eV": 3.7, "highest_plasma_frequency_eV": 4.53, "resistivity_times_mean_free_path_along_best_axis_1e-16_ohm_m2": 11.3, "resistivity_times_mean_free_path_along_worst_axis_1e-16_ohm_m2": 18.3}, "ground_state": {"method": "r²SCAN", "program": "dft", "energy_above_hull_meV_per_atom": 90, "magnetic_order": "antiferromagnetic"}, "notes_on_the_results": {"notes": ["The plasma frequency is 4.53 eV along b, 4.22 along a and 3.70 along c, with a root mean square of 4.16. On their own k-mesh, these sums have 0.65 states per eV and atom at the Fermi level.", "The resistivity times λ is 11.3 × 10⁻¹⁶ Ω m² along b, 11.7 along a and 18.3 along c, with a harmonic mean of 13.1.", "The remaining notes are on the crystal's structure and ground state.", "Only some starts reach its moments, and DFT often gives such a metal moments that the real one lacks, so this one's may not be real."]}, "run_times": {"this_property": ["r²SCAN single point with band energies, 5 runs (6 atoms, 2,304 k-points, spin-polarised): from 36 s (bands at 156 k-points) to 89 s (bands at 351 k-points) on 16 vCPUs (Intel Xeon), summing to 4.7 min.", "BoltzTraP2, band interpolation and Boltzmann transport, 3 runs (6 atoms, 12 bands): from 8 s (156 irreducible k-points) to 15 s (910 irreducible k-points) on 4 vCPUs (AMD EPYC), summing to 32 s.", "Together these used 77 vCPU-minutes."]}}